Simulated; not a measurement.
{"material": "amorphous SiO₂/largely crystalline HfO₂ with an oxide layer of 75% B and 25% P", "family": "dipole layers between amorphous silica and largely crystalline hafnia", "design": {"dopant": "P", "codopant": "B", "share": 75}, "added_cations_1e14_per_cm2": {"B": 5.44, "P": 1.81}, "method": "Learned potentials made this structure. NEP89 quenched the two films, and PET-MAD relaxed them, and then, with every mass set to 25 u, melted the middle of the stack at 5000 K, held it at 3200 K for 4.5 ps, cooled it to 1400 K in 9 ps and then to 100 K, and relaxed it. r²SCAN at 500 eV (PAW, Γ point, dipole correction) then relaxed it for up to 12 steps, towards 0.12 eV/Å. Atoms tagged 0 stayed where the potentials put them, and those tagged 2 moved as one body. The undoped stacks' and crystalline oxides' values were calculated beforehand in the DFT code, with the same PAW files. A threshold shift is the vacuum step of a blank, which is the same stack with a layer of HfO₂, less this stack's. In trials with P alone, no chain of bonds joined the silica to the hafnia in 3 of 16 cells. The shift of such a cell is that of two separate faces with the oxide between them, and not of a bonded gate stack.", "check_against_measurements": "This method missed its check: for six elements, differences between mean shifts were 0.32 V off, where 0.25 was allowed and predicting no change gives 0.44. That supports a large change's direction, and not its size. The other quantities are unchecked. No measured shift was compared for B. No measured shift was compared for P.", "limits": "There is no silicon channel, gate metal or fixed charge, and the layer was put at the interface by hand. The potentials have no explicit long-range electrostatics. PET-MAD's energies favour large dipoles more than r²SCAN's do, so it probably exaggerates differences between layers. The slab's free faces can set its gap. The melt's height is fixed by an assumed volume for each oxide, which the added thickness mostly repeats.", "note": "This is one small glass. Its step scatters from glass to glass by 0.6 to 1.2 V, depending on the layer, so only the mean of many is a prediction. A state's shares are as the DFT code divides it among the atoms, and another division would give other shares.", "zero_of_the_shifts": "The blank only adds HfO₂ to HfO₂, which should shift nothing, yet its vacuum step lies 0.26 ± 0.05 V from that of the stack with no layer, for an unknown cause. So the zero of these shifts is unsure by about that much, and those from the blank were mostly more negative than the measured ones.", "threshold_shift_of_all_cells_V": {"mean": -0.31, "standard_error": 0.099, "cells": 124, "mean_from_the_stack_with_no_layer": -0.061}, "r2SCAN": {"vacuum_step_hafnia_less_silica_eV": -1.535, "slab_gap_eV": 4.074, "highest_filled_state_shares": {"Si": 0.0, "O": 0.96, "Hf": 0.04, "B": 0.0, "P": 0.0}, "lowest_empty_state_shares": {"Si": 0.0, "O": 0.41, "Hf": 0.58, "B": 0.01, "P": 0.01}, "threshold_shift_V": 0.684, "largest_force_left_eV_per_angstrom": 0.106, "dopants": {"B": {"effective_coordination_number": 2.91, "oxygen_bond_angstrom": 1.368, "share_of_its_oxygens_on_Si": 0.13, "share_of_its_oxygens_on_Hf": 0.6}, "P": {"effective_coordination_number": 3.98, "oxygen_bond_angstrom": 1.538, "share_of_its_oxygens_on_Si": 0.12, "share_of_its_oxygens_on_Hf": 0.75}}, "Si_O_Si_bridges": 45, "oxygens_on_one_Si": 6, "O_O_bonds": 0}, "structure_from_the_learned_potentials": {"cell_angstrom": [10.5, 10.5, 29.0], "elements": "Si O Si O O O O O O Si O O O O Si Si O Si O Si O O O O Si O Si Si O O Si O O Si Si Si O O O Si O Si O O O Si Si Si Si O O O O O O O O O O O Si Si O O Si O O Si O O O O O O O Hf Hf O O Hf O O O Hf O O Hf O Hf O O Hf O Hf O O Hf Hf O O Hf O O Hf O O O O Hf Hf Hf O O O O O Hf O Hf O O O O O O O O Hf Hf O O O Hf Hf Hf O O O O O O Hf Hf O O B O O B O O O O O B B P B O O O O O B P O", "tags": "0001010000110101000111100111100111110110010100100001100100011101111000111121211111212121212121111122121121212222111221222221121112212212122212221111111111111111111111", "positions_angstrom": [[9.522, 5.212, 6.418], [1.116, 10.161, 7.629], [8.882, 2.516, 6.412], [2.1, 9.61, 11.671], [2.77, 6.05, 5.586], [8.293, 2.937, 12.429], [8.828, 3.955, 5.635], [6.67, 3.954, 8.984], [2.35, 8.626, 5.704], [1.227, 9.735, 6.039], [0.358, 8.268, 13.063], [9.262, 5.426, 12.374], [7.623, 1.512, 6.145], [4.581, 8.189, 10.182], [9.323, 7.994, 6.358], [3.374, 4.415, 9.159], [2.025, 3.406, 5.324], [4.542, 7.228, 8.869], [2.175, 1.933, 7.374], [2.959, 0.302, 11.013], [8.384, 1.021, 10.705], [0.773, 1.805, 9.562], [2.465, 1.772, 11.526], [5.944, 7.46, 8.05], [6.15, 8.318, 6.67], [4.534, 0.085, 11.269], [8.286, 6.613, 11.768], [9.913, 7.864, 9.534], [2.842, 0.258, 9.399], [8.635, 5.38, 7.786], [1.447, 2.0, 5.917], [6.806, 9.522, 10.27], [6.168, 2.299, 10.938], [6.233, 9.975, 13.717], [9.351, 3.949, 11.724], [1.417, 2.759, 10.747], [1.71, 0.561, 5.196], [4.253, 3.092, 9.415], [5.746, 8.868, 12.625], [3.375, 7.465, 6.154], [9.518, 6.581, 5.576], [7.419, 1.741, 11.792], [7.717, 8.217, 6.25], [4.234, 5.751, 9.485], [3.365, 7.484, 7.78], [2.111, 4.739, 6.3], [1.403, 8.148, 11.856], [8.258, 4.146, 8.761], [6.875, 0.624, 7.311], [3.033, 4.495, 7.595], [9.944, 7.774, 7.864], [6.887, 0.761, 12.967], [0.318, 3.269, 11.816], [5.924, 9.937, 6.763], [8.842, 2.826, 8.009], [9.518, 9.376, 9.943], [4.935, 7.755, 5.699], [0.576, 4.932, 6.798], [10.242, 9.147, 5.67], [0.801, 7.642, 10.388], [8.181, 10.224, 9.768], [5.787, 2.679, 9.416], [5.98, 1.523, 8.303], [8.763, 6.92, 10.224], [5.427, 9.247, 11.061], [9.005, 4.157, 10.167], [8.299, 7.92, 12.685], [1.67, 0.915, 8.527], [10.326, 1.927, 6.04], [8.086, 10.448, 8.156], [2.081, 4.109, 10.103], [2.558, 7.073, 12.281], [4.93, 1.098, 20.162], [8.586, 0.722, 20.223], [1.488, 4.69, 23.799], [9.323, 8.394, 14.333], [8.493, 6.136, 22.269], [10.436, 0.317, 14.722], [8.514, 6.266, 20.026], [7.328, 6.038, 16.312], [1.229, 4.334, 20.016], [1.597, 1.464, 20.103], [6.736, 2.3, 21.793], [0.836, 9.954, 16.368], [1.482, 2.247, 23.737], [6.808, 3.894, 15.811], [3.237, 3.543, 23.376], [4.564, 3.986, 15.238], [6.738, 3.55, 23.38], [0.238, 3.082, 17.774], [4.991, 9.941, 23.796], [10.21, 1.542, 19.435], [10.235, 7.542, 21.778], [9.898, 4.996, 19.128], [6.298, 4.629, 13.613], [9.342, 9.203, 16.361], [6.975, 7.549, 19.651], [6.724, 1.074, 19.481], [6.741, 10.27, 21.983], [8.494, 9.948, 23.794], [4.83, 3.4, 17.168], [3.241, 5.014, 21.984], [6.754, 6.018, 11.744], [7.499, 9.532, 16.987], [10.238, 10.269, 21.972], [4.265, 4.249, 19.167], [3.236, 2.293, 21.788], [1.181, 1.889, 15.813], [4.991, 0.884, 22.274], [10.241, 8.796, 23.362], [1.489, 0.881, 22.261], [10.23, 2.296, 21.782], [7.397, 7.527, 17.656], [2.962, 10.111, 16.19], [6.874, 9.487, 19.133], [8.489, 2.254, 23.745], [4.991, 6.132, 22.272], [5.573, 6.652, 15.462], [3.242, 8.795, 23.366], [6.751, 7.548, 21.787], [3.245, 7.541, 21.783], [3.243, 10.266, 21.975], [4.985, 4.693, 23.804], [0.624, 6.156, 18.072], [9.296, 2.346, 15.514], [1.491, 7.5, 23.731], [8.897, 3.132, 19.197], [1.603, 6.361, 16.423], [8.218, 2.937, 17.155], [8.501, 7.504, 23.744], [6.74, 5.02, 21.99], [5.796, 5.252, 17.805], [8.489, 0.888, 22.267], [1.49, 6.127, 22.265], [2.712, 3.132, 19.985], [4.984, 2.25, 23.75], [5.33, 6.326, 19.903], [4.996, 7.5, 23.742], [8.49, 4.698, 23.801], [10.24, 5.014, 21.98], [0.967, 8.061, 15.754], [6.746, 8.798, 23.372], [10.236, 3.544, 23.372], [1.492, 9.941, 23.786], [7.331, 9.447, 14.809], [3.499, 6.584, 13.119], [2.69, 2.997, 17.614], [1.39, 4.364, 15.902], [10.325, 1.566, 15.225], [3.324, 6.677, 14.509], [8.723, 6.726, 15.156], [7.942, 0.887, 17.588], [4.571, 5.946, 12.596], [8.686, 4.917, 17.412], [4.236, 6.583, 15.591], [5.865, 5.549, 12.667], [1.392, 3.117, 16.763], [5.128, 5.324, 18.98], [4.858, 10.456, 14.525], [3.54, 6.452, 16.786], [5.396, 9.679, 16.812], [0.295, 0.242, 18.066], [4.6, 1.5, 16.476], [5.823, 4.15, 14.787], [4.416, 0.048, 16.036], [6.39, 2.671, 18.185]]}, "structure_after_r2SCAN": {"cell_angstrom": [10.5, 10.5, 29.0], "elements": "Si O Si O O O O O O Si O O O O Si Si O Si O Si O O O O Si O Si Si O O Si O O Si Si Si O O O Si O Si O O O Si Si Si Si O O O O O O O O O O O Si Si O O Si O O Si O O O O O O O Hf Hf O O Hf O O O Hf O O Hf O Hf O O Hf O Hf O O Hf Hf O O Hf O O Hf O O O O Hf Hf Hf O O O O O Hf O Hf O O O O O O O O Hf Hf O O O Hf Hf Hf O O O O O O Hf Hf O O B O O B O O O O O B B P B O O O O O B P O", "tags": "0001010000110101000111100111100111110110010100100001100100011101111000111121211111212121212121111122121121212222111221222221121112212212122212221111111111111111111111", "positions_angstrom": [[9.522, 5.212, 6.418], [1.116, 10.161, 7.629], [8.882, 2.516, 6.412], [2.23, 9.606, 11.631], [2.77, 6.05, 5.586], [8.35, 2.916, 12.412], [8.828, 3.955, 5.635], [6.67, 3.954, 8.984], [2.35, 8.626, 5.704], [1.227, 9.735, 6.039], [0.477, 8.167, 12.86], [9.287, 5.431, 12.349], [7.623, 1.512, 6.145], [4.585, 8.212, 10.154], [9.323, 7.994, 6.358], [3.384, 4.414, 9.154], [2.025, 3.406, 5.324], [4.542, 7.228, 8.869], [2.175, 1.933, 7.374], [3.044, 0.326, 10.972], [8.416, 1.035, 10.652], [0.784, 1.792, 9.579], [2.514, 1.773, 11.511], [5.944, 7.46, 8.05], [6.15, 8.318, 6.67], [4.625, 0.109, 11.202], [8.388, 6.65, 11.691], [10.014, 7.904, 9.492], [2.885, 0.29, 9.365], [8.635, 5.38, 7.786], [1.447, 2.0, 5.917], [6.874, 9.484, 10.236], [6.201, 2.318, 10.936], [6.338, 9.915, 13.616], [9.387, 3.948, 11.712], [1.447, 2.753, 10.746], [1.71, 0.561, 5.196], [4.262, 3.093, 9.419], [5.802, 8.82, 12.546], [3.375, 7.465, 6.154], [9.518, 6.581, 5.576], [7.467, 1.745, 11.751], [7.717, 8.217, 6.25], [4.246, 5.749, 9.477], [3.365, 7.484, 7.78], [2.111, 4.739, 6.3], [1.552, 8.132, 11.688], [8.258, 4.146, 8.761], [6.875, 0.624, 7.311], [3.033, 4.495, 7.595], [9.944, 7.774, 7.864], [6.965, 0.727, 12.899], [0.356, 3.272, 11.819], [5.924, 9.937, 6.763], [8.842, 2.826, 8.009], [9.593, 9.401, 9.938], [4.935, 7.755, 5.699], [0.576, 4.932, 6.798], [10.242, 9.147, 5.67], [0.963, 7.697, 10.211], [8.235, 10.215, 9.75], [5.794, 2.679, 9.414], [5.98, 1.523, 8.303], [8.926, 6.919, 10.18], [5.482, 9.245, 11.002], [9.021, 4.145, 10.16], [8.391, 7.97, 12.587], [1.67, 0.915, 8.527], [10.326, 1.927, 6.04], [8.086, 10.448, 8.156], [2.091, 4.107, 10.095], [2.68, 7.021, 12.052], [5.261, 1.172, 19.856], [8.943, 0.81, 19.919], [1.839, 4.734, 23.489], [9.521, 8.44, 14.169], [8.844, 6.179, 21.959], [10.634, 0.329, 14.461], [8.828, 6.33, 19.721], [7.519, 6.085, 16.023], [1.436, 4.164, 19.64], [1.961, 1.429, 19.8], [7.087, 2.343, 21.483], [1.035, 10.036, 16.149], [1.832, 2.29, 23.426], [6.991, 3.911, 15.536], [3.588, 3.586, 23.065], [4.745, 4.017, 14.969], [7.089, 3.593, 23.07], [0.42, 3.181, 17.381], [5.342, 9.985, 23.486], [10.547, 1.711, 19.197], [10.586, 7.586, 21.468], [10.141, 5.044, 18.769], [6.477, 4.657, 13.355], [9.554, 9.26, 16.17], [7.275, 7.599, 19.369], [7.067, 1.2, 19.208], [7.092, 10.313, 21.672], [8.845, 9.991, 23.483], [5.076, 3.438, 16.889], [3.592, 5.057, 21.674], [6.843, 6.119, 11.548], [7.711, 9.58, 16.795], [10.589, 10.312, 21.662], [4.514, 4.314, 18.866], [3.587, 2.336, 21.478], [1.396, 1.948, 15.476], [5.342, 0.928, 21.963], [10.592, 8.84, 23.052], [1.84, 0.924, 21.951], [10.581, 2.34, 21.472], [7.591, 7.555, 17.376], [3.143, 10.171, 16.132], [7.232, 9.545, 18.913], [8.84, 2.298, 23.435], [5.342, 6.176, 21.962], [5.772, 6.712, 15.148], [3.594, 8.838, 23.056], [7.102, 7.591, 21.477], [3.596, 7.584, 21.473], [3.594, 10.309, 21.665], [5.336, 4.737, 23.494], [0.907, 6.154, 17.725], [9.505, 2.385, 15.179], [1.842, 7.543, 23.421], [9.138, 3.2, 18.904], [1.85, 6.427, 16.065], [8.47, 2.984, 16.836], [8.852, 7.547, 23.434], [7.091, 5.064, 21.68], [6.013, 5.329, 17.489], [8.84, 0.932, 21.957], [1.841, 6.171, 21.955], [3.028, 3.106, 19.658], [5.335, 2.294, 23.439], [5.632, 6.356, 19.622], [5.347, 7.544, 23.432], [8.841, 4.741, 23.49], [10.591, 5.058, 21.669], [1.171, 8.146, 15.488], [7.097, 8.841, 23.062], [10.588, 3.587, 23.061], [1.843, 9.985, 23.476], [7.462, 9.413, 14.682], [3.628, 6.554, 12.881], [2.893, 3.06, 17.275], [1.643, 4.428, 15.526], [10.539, 1.602, 14.916], [3.491, 6.72, 14.268], [9.0, 6.751, 14.97], [8.123, 0.965, 17.294], [4.663, 5.858, 12.371], [8.872, 4.972, 17.126], [4.444, 6.652, 15.325], [5.979, 5.563, 12.436], [1.61, 3.195, 16.407], [5.384, 5.385, 18.68], [4.965, 10.373, 14.42], [3.767, 6.55, 16.532], [5.58, 9.717, 16.732], [0.498, 0.403, 17.794], [4.832, 1.531, 16.266], [6.001, 4.172, 14.521], [4.601, 0.058, 15.934], [6.655, 2.781, 17.925]]}, "run_times": ["melt and quench of 2 cells with the learned potential PET-MAD, 64 runs (166 atoms): 1,981 to 5,864 s each on 4 vCPUs (AMD EPYC, Intel Xeon).", "r²SCAN relaxation, 127 runs (166 atoms): 99 to 917 s each on 16 vCPUs (AMD EPYC, Intel Xeon).", "HSE06 single point, 4 runs (166 atoms): 399 to 1,049 s each on 16 vCPUs (AMD EPYC, Intel Xeon)."]}